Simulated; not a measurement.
{"formula": "BiScTe3", "space_group": "R3m", "property": "surface energy and band edges", "of": {"face": "(0 0 0 1)", "terminations": ["Te, with Sc at 1.50 Å beneath it as cut", "Te, with Bi at 1.74 Å beneath it as cut"]}, "method": {"name": "r²SCAN+rVV10 on a slab", "program": "dft"}, "notes": ["The cut breaks no bond between nearest neighbours.", "The slab's two sides differ, so its energy and stress are their means, and any pair of numbers is in the order of the terminations.", "The slab is bare and stoichiometric. A learned potential (PET-OMat) chose its cut.", "The values leave out spin–orbit coupling.", "The remaining notes are on the crystal's structure and ground state.", "Without spin–orbit coupling, the gap in r²SCAN+rVV10 of a compound of Pb, Bi or Po can be far wider than the real one, as it is in PbTe and Bi₂Te₃.", "With spin–orbit coupling a gap in r²SCAN+rVV10 is usually too narrow, so it needn't be nearer the real one than the gap without."], "caution": "Some of these results are doubtful; see the notes after them.", "values": {"mean_surface_energy_J_per_m2": null, "ionisation_energy_eV": null, "electron_affinity_eV": null}, "structure": {"cell": {"a": 4.248, "c": 30.965}, "sites": [["Bi", "3a", 0, 0, 0], ["Sc", "3a", 0, 0, 0.2038], ["Te", "3a", 0, 0, 0.3895], ["Te", "3a", 0, 0, 0.5946], ["Te", "3a", 0, 0, 0.8221]], "relaxed_in": "r²SCAN+rVV10", "starting_structure": "a calculated one, made by putting other elements into a structure from the Materials Project or the Crystallography Open Database and relaxing it with the learned potential PET-OMat", "slab": {"atoms": 15, "thickness_A": 31.0, "surface_cell": {"a": 4.25, "b": 4.25, "gamma": 120.0}}}, "ground_state": {"method": "r²SCAN+rVV10", "program": "dft", "energy_above_hull_meV_per_atom": 23, "magnetic_order": "none"}, "notes_on_the_results": {"notes": ["As cut, the slab seems to have an electric field inside, from a polar cut or from charge that passes between its sides, and it wasn't relaxed. Another termination of this face needn't have one. Such a field tilts a slab's levels, and makes its energy depend on its thickness. So its figures are unreliable, and none is given as a value."], "on_the_method": {"known_error": "None applies, since it gives no value."}}, "run_times": {"this_property": ["The learned potential PET-OMat, first guess at the structure, which DFT may not use (5 atoms): 9 s on 4 vCPUs (AMD EPYC).", "The learned potential PET-OMat, screening and relaxations of candidate slabs (at most 128 atoms, 13 faces): 2.7 min on 16 vCPUs (AMD EPYC).", "r²SCAN+rVV10 single point, 3 runs: from 10 s (5 atoms, 75 k-points) to 65 s (5 atoms, 1,183 k-points) on 4 vCPUs (Intel Xeon), summing to 1.7 min.", "r²SCAN+rVV10 single point (15 atoms, 169 k-points, cell with vacuum): 11 s on 16 vCPUs (AMD EPYC).", "r²SCAN+rVV10 single point with band energies, 2 runs (5 atoms, bands at 1 k-point): 7 s (49 k-points) and 8 s (100 k-points) on 4 vCPUs (Intel Xeon).", "HSE06 single point with band energies (5 atoms, 100 k-points, bands at 3 k-points): 22 s on 16 vCPUs (AMD EPYC).", "Together these used 60 vCPU-minutes."]}}